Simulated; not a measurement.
{"formula": "C4H7ClN2Na2O4S", "space_group": "Imma", "property": "dielectric response", "method": {"name": "r²SCAN perturbation theory for the field, and r²SCAN+rVV10 finite displacements for the vibrations, at 0 K", "program": "dft"}, "notes": ["Harmonic stretches of bonds to H lie several per cent above the real ones.", "Any group that turns in the real crystal, and would add to the static permittivity, is held here in one orientation.", "The indices and the reflectance, at normal incidence, hold well below the gap and above the vibrations, and the polarisability is by Clausius and Mossotti's relation. A single permittivity is a mean over directions, and the single index and the reflectance follow from the mean electronic permittivity. The principal indices are listed lowest first, and the birefringence is their spread.", "Tensors have x along a and y in the plane of a and b, and a Born tensor is that of the atom at its site's listed position, with a row for each direction of the field. An element's sites are numbered in the structure's order.", "The listed frequencies are harmonic, at Γ and transverse, with each degenerate set given once. Stability away from Γ wasn't calculated.", "The remaining notes are on the crystal's structure and ground state.", "The gap in r²SCAN+rVV10 is typically 20 to 30% too narrow, by our tests."], "caution": "Some of these results are doubtful; see the notes after them.", "structure": {"cell": {"a": 6.419, "b": 16.696, "c": 8.745}, "sites": [["Na", "8g", 0.25, 0.0061, 0.25], ["C", "4e", 0, 0.25, 0.0371], ["C", "4e", 0, 0.25, 0.3585], ["C", "8h", 0, 0.1773, 0.279], ["O", "8h", 0, 0.0812, 0.6475], ["O", "8h", 0, 0.1078, 0.3363], ["N", "8h", 0, 0.1816, 0.1198], ["H", "4e", 0, 0.25, 0.4821], ["H", "8h", 0, 0.0964, 0.539], ["H", "8h", 0, 0.1307, 0.7064], ["H", "8h", 0, 0.1284, 0.0616], ["S", "4e", 0, 0.25, 0.8459], ["Cl", "4a", 0, 0, 0]], "relaxed_in": "r²SCAN+rVV10", "starting_structure": "a measured one from the Crystallography Open Database"}, "values": {"static_permittivity": 4.93, "electronic_permittivity": 2.77, "ionic_permittivity": 2.17, "refractive_index": 1.66, "principal_refractive_indices": [1.48, 1.694, 1.802], "birefringence": 0.322, "reflectance_below_the_gap": 0.062, "electronic_polarisability_Å3_per_formula_unit": 20.8, "static_permittivity_tensor": [[4.19, 0, 0], [0, 5.34, 0], [0, 0, 5.27]], "electronic_permittivity_tensor": [[2.19, 0, 0], [0, 2.87, 0], [0, 0, 3.25]], "born_charges_e": [{"site": "Na", "mean": 1.14, "tensor": [[1.06, 0, 0.1], [0, 1.34, 0], [0.17, 0, 1.02]]}, {"site": "C1", "mean": 1.61, "tensor": [[0.13, 0, 0], [0, 1.01, 0], [0, 0, 3.68]]}, {"site": "C2", "mean": -0.9, "tensor": [[-0.52, 0, 0], [0, -1.71, 0], [0, 0, -0.48]]}, {"site": "C3", "mean": 1.73, "tensor": [[0.44, 0, 0], [0, 2.66, -0.21], [0, -0.64, 2.08]]}, {"site": "O1", "mean": -1.16, "tensor": [[-0.91, 0, 0], [0, -1.05, 0.02], [0, -0.14, -1.53]]}, {"site": "O2", "mean": -1.53, "tensor": [[-0.7, 0, 0], [0, -2.35, 0.61], [0, 0.83, -1.54]]}, {"site": "N", "mean": -1.29, "tensor": [[-0.28, 0, 0], [0, -1.29, 0.29], [0, 0.95, -2.31]]}, {"site": "H1", "mean": 0.12, "tensor": [[0.28, 0, 0], [0, 0.06, 0], [0, 0, 0.03]]}, {"site": "H2", "mean": 0.67, "tensor": [[0.4, 0, 0], [0, 0.33, -0.39], [0, -0.19, 1.28]]}, {"site": "H3", "mean": 0.56, "tensor": [[0.34, 0, 0], [0, 0.61, 0.35], [0, 0.48, 0.72]]}, {"site": "H4", "mean": 0.56, "tensor": [[0.27, 0, 0], [0, 1.17, 0.36], [0, 0.23, 0.23]]}, {"site": "S", "mean": -1.04, "tensor": [[-0.34, 0, 0], [0, -0.57, 0], [0, 0, -2.21]]}, {"site": "Cl", "mean": -1.13, "tensor": [[-0.81, 0, 0], [0, -1.65, -0.3], [0, -0.23, -0.92]]}], "infrared_active_frequencies_cm-1": [21, 72, 95, 103, 129, 136, 149, 162, 175, 178, 182, 190, 213, 214, 226, 236, 250, 288, 295, 310, 416, 475, 495, 530, 601, 605, 610, 640, 647, 716, 735, 789, 810, 953, 1005, 1024, 1178, 1249, 1318, 1398, 1404, 1461, 1532, 1620, 1648, 1657, 1663, 3203, 3294, 3306, 3396, 3404, 3553, 3568], "permittivity_that_each_adds": [0.26, 0.0, 0.02, 0.2, 0.02, 0.31, 0.04, 0.26, 0.02, 0.02, 0.02, 0.08, 0.01, 0.01, 0.07, 0.12, 0.08, 0.06, 0.01, 0.02, 0.0, 0.03, 0.09, 0.03, 0.01, 0.02, 0.0, 0.04, 0.01, 0.0, 0.04, 0.03, 0.0, 0.0, 0.0, 0.0, 0.06, 0.0, 0.01, 0.03, 0.0, 0.0, 0.03, 0.01, 0.02, 0.03, 0.0, 0.0, 0.02, 0.0, 0.02, 0.0, 0.01, 0.01], "other_optical_frequencies_cm-1": [69, 81, 82, 93, 98, 111, 113, 127, 130, 134, 147, 150, 154, 159, 163, 178, 187, 217, 218, 223, 232, 235, 238, 249, 287, 298, 318, 419, 478, 496, 534, 593, 602, 608, 609, 631, 670, 679, 705, 706, 720, 727, 736, 742, 794, 801, 805, 826, 959, 1006, 1030, 1200, 1246, 1313, 1379, 1412, 1473, 1560, 1620, 1642, 1660, 1676, 3203, 3335, 3343, 3389, 3407, 3552, 3572], "highest_polar_longitudinal_frequency_cm-1": 3588}, "ground_state": {"method": "r²SCAN+rVV10", "program": "dft", "energy_above_hull_meV_per_atom": 73, "magnetic_order": "none"}, "notes_on_the_results": {"notes": ["Of the 2.17 that the ions add to the mean permittivity, 0.31 comes from the vibration at 136 cm⁻¹ (kinetic energy 70% Cl and 14% O), 0.26 from that at 21 cm⁻¹ (77% S) and 0.26 from that at 162 cm⁻¹ (44% Na, 21% O and 15% S). The polar vibrations' mean frequency, weighted by what each adds and taken over inverse squares, is 57 cm⁻¹.", "The lowest optical vibration's kinetic energy is 77% S, and the highest one's 94% H.", "The lowest vibration at Γ, at 21 cm⁻¹, is too near zero to tell whether the crystal would distort.", "The structure's symmetry forbids piezoelectricity."], "on_the_method": {"known_error": "In our tests against measurements, in r²SCAN, electronic permittivities of main-group and closed-shell compounds were typically 4% too high (65 crystals), and static ones under 20 were 4% off (85, mostly measured at room temperature), but no tested crystal was molecular or hydrogen-bonded."}}, "run_times": {"this_property": ["r²SCAN+rVV10 finite-difference Γ-point phonons with their ground state (42 atoms, 24 k-points): 5.6 min on 16 vCPUs (Intel Xeon).", "r²SCAN DFPT permittivity and Born charges with their ground state (42 atoms, 24 k-points, further k-points of its own for the field's response): 20 s on 16 vCPUs (AMD EPYC).", "Together these used 95 vCPU-minutes."]}}